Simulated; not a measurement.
{"formula": "Hf4MnRu5", "space_group": "P4/mmm", "property": "magnetic ground state among collinear orders", "method": {"name": "r²SCAN", "program": "dft", "known_error": "On metals of V to Ni other than oxides and halides in our tests, it told rightly whether a magnet has a net moment or is an antiferromagnet in 82 of 96, made strong magnets' net moments 14% too large on average, and gave moments to 13 of 22 that have no magnetic order. Its competing phases and elements may have used any of our builds. Put on one zero, their energies agreed within 0.13 meV per atom in nine of ten, but about one magnetic run in fifty ended in another state."}, "notes": ["The moments are spins alone, and a site's is that within a sphere whose radius is about 0.4 of its atom's shortest bond.", "A label such as Ru2 counts that element's sites, in the structure's order.", "The values with spin–orbit coupling rest on a further run, with no atom moved and the spins started along c. All the others leave it out.", "Plain r²SCAN's moments in the antiferromagnetic metals that we tested were about right where the measured ones are large, but 1 to 2 μB too high where those are about 2 μB or less. Plain r²SCAN also gives moments, small or large, to many metals that have no magnetic order."], "caution": "Some of these results are doubtful; see the notes after them.", "values": {"magnetic_order": "antiferromagnetic", "kind_of_order_is_decided_in_this_method": true, "net_moment_μB_per_formula_unit": 0.0, "site_moments_μB": {"Mn": [3.89, -3.89], "Ru2": [0.11, -0.11]}, "with_spin_orbit": {"sizes_of_spin_moments_μB": {"Mn": 3.88}}, "without_it_on_the_same_k_points": {"sizes_of_spin_moments_μB": {"Mn": 3.89}}, "list_of_orders": [{"order": "the ground state's order (spins opposed in half of the Mn–Mn pairs at 3.21 Å, half at 4.54 Å and none at 15.79 Å)", "energy_meV_per_magnetic_atom": -52}, {"order": "spins opposed in none of the Mn–Mn pairs at 3.21 Å, none at 4.54 Å and all at 15.79 Å", "energy_meV_per_magnetic_atom": -2.2}, {"order": "parallel spins", "energy_meV_per_magnetic_atom": 0}, {"order": "spins opposed in half of the Mn–Mn pairs at 3.21 Å, all at 4.54 Å and all at 15.79 Å", "energy_meV_per_magnetic_atom": 25}, {"order": "spins opposed in all of the Mn–Mn pairs at 3.21 Å, none at 4.54 Å and none at 15.79 Å", "energy_meV_per_magnetic_atom": 104}]}, "structure": {"cell": {"a": 3.212, "c": 15.785}, "sites": [["Hf", "2g", 0, 0, 0.1897], ["Hf", "2g", 0, 0, 0.3965], ["Mn", "1a", 0, 0, 0], ["Ru", "1d", 0.5, 0.5, 0.5], ["Ru", "2h", 0.5, 0.5, 0.0935], ["Ru", "2h", 0.5, 0.5, 0.2966]], "relaxed_in": "r²SCAN", "starting_structure": "a calculated one from the Alexandria database"}, "ground_state": {"method": "r²SCAN", "program": "dft", "energy_above_hull_meV_per_atom": 20}, "notes_on_the_results": {"notes": ["By their coarse meshes of k-points, the list's energies can be several meV off.", "Spins are opposed in half of the Mn–Mn pairs at 3.21 Å and in half at 4.54 Å. The spins form (110) layers 2.3 Å apart, two up and two down.", "This is the lowest state found from seven collinear starts. The list's distances and energies, per Mn, are from rougher runs with fewer k-points, on the structure relaxed from parallel spins. With the two compared states relaxed and with the full k-points, this state lies 54 meV per Mn below parallel spins. The list leaves out further states, from +26 up.", "By our own fit to the orders' energies, the couplings compete. So a non-collinear order, which this search leaves out, may be lower."]}}